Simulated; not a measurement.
{"formula": "NbCoIrZn", "space_group": "F-43m", "property": "magnetocrystalline anisotropy and orbital moments", "method": {"name": "r²SCAN with spin–orbit coupling, in the projected form, by second variation, summed by tetrahedra", "program": "dft", "known_error": "On 20 ferromagnetic metals in our tests, given their measured structures and orders, it had the measured easy direction for 16 and the anisotropy constant within a factor of two for 10, but another order can reverse its sign. r²SCAN has no unique form for spins that can tilt. On 60 random magnets with small cells, in the DFT code but with smearing, older PAW data and coarser k-meshes, the spin–orbit part in its multicollinear form, which we trust less, differed from the projected form's by a median of 21%, and had the other sign for 6. In the projected form, second variation came within 10% of self-consistent runs for 56 of the 58 of those that had both."}, "notes": ["With so heavy an element, second variation can be a third off a self-consistent result.", "The anisotropy is for 0 K, and includes the dipolar energy. We haven't tested the orbital moments against measurements.", "The remaining notes are on the crystal's structure and ground state.", "r²SCAN can give a metal moments that are too large, or that the real one lacks, and can choose the wrong order."], "caution": "The crystal's structure or ground state is in some doubt; see the notes after the results.", "values": {"anisotropy_constant_MJ_per_m3": -0.44, "anisotropy_energy_meV_per_magnetic_atom": -0.16, "easy_plane_at_right_angles_to": "c", "direction_is_clear_of_the_k_point_error": true, "orbital_moments_μB": {"spins along c": {"Co": 0.045, "Ir": 0.03}, "spins along a": {"Co": 0.04, "Ir": 0.015}}}, "structure": {"cell": {"a": 6.098}, "sites": [["Nb", "4a", 0, 0, 0], ["Co", "4c", 0.25, 0.25, 0.25], ["Ir", "4d", 0.75, 0.75, 0.75], ["Zn", "4b", 0.5, 0.5, 0.5]], "relaxed_in": "r²SCAN", "starting_structure": "a calculated one from the Open Quantum Materials Database"}, "ground_state": {"method": "r²SCAN", "program": "dft", "energy_above_hull_meV_per_atom": 0, "magnetic_order": "antiferromagnetic"}, "notes_on_the_results": {"notes": ["In the calculated order, spins are opposed in 2/3 of the Co–Co pairs at 4.31 Å and in none at 6.10 Å. The real crystal's pattern can be another.", "Spin–orbit coupling is added to the collinear state by second variation. In r²SCAN the spin moments within atomic spheres are Co ±1.59, Ir ±0.11 μB.", "The spins lie in the plane at right angles to c. Along c they cost 0.157 meV per magnetic atom more, so K = −0.44 MJ/m³, to within about 0.08 from the k-points and how they are summed. The order has less symmetry than the crystal, and this is for the domain whose spins are reversed by the shortest step along [011] and kept by that along [110].", "In meV per magnetic atom, the energy along a less that along c is made of −0.205 from spin–orbit coupling in second variation with smearing, +0.057 from removing the smearing and −0.009 from the dipolar fields between the atoms (without a sample's shape). Half the change in each element's spin–orbit energy is Nb −0.275, Co +0.131, Ir −0.061, Zn +0.008. That splits what two elements cause together equally between them, and would add up to the first part if second order were exact.", "Orbital moments are means over a site's atoms, projected on orthogonalised (Löwdin) atomic orbitals, in second variation, and positive where parallel to the atom's spin.", "The dipolar part is summed over the spin density of the run without spin–orbit coupling. It leaves out each atom's field on itself, taking an atom to be all the points that lie nearest to it.", "In its projected form, r²SCAN sees the spin density only along the direction that is being tested, so a tilt of the spins away from that direction has no exchange field.", "The finest k-mesh has 11,664 points. The directions' energies are summed on it by tetrahedra, which have no smearing but converge more slowly with the k-mesh. The density, the spin and orbital moments and the elements' shares have a Gaussian smearing of 0.1 eV. The PAW data and the cutoff, of 627 eV, are the defaults of the DFT code.", "The remaining notes are on the crystal's structure and ground state.", "In its magnetic order, a distortion strains the crystal by up to 0.4%, which is averaged out in the structure that is given."]}, "run_times": {"this_property": ["r²SCAN single point (8 atoms, 432 k-points, spin-polarised): 34 s on 4 vCPUs (Intel Xeon).", "NumPy and SciPy, dipolar sum over the spin density: 4 s on 4 vCPUs (Intel Xeon).", "r²SCAN single point with force-theorem magnetic anisotropy, continued from the converged state, 2 runs (8 atoms, 432 k-points, spin-polarised): 4.3 min (3,456-point k-mesh for the non-self-consistent bands) and 9.0 min (11,664-point k-mesh for the non-self-consistent bands) on 4 vCPUs (Intel Xeon).", "Together these used 56 vCPU-minutes."]}}